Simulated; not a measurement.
{"formula": "NbBr5", "space_group": "P-1", "property": "the gap and the moments in a hybrid functional", "method": {"name": "a hybrid functional, starting from the crystal as relaxed in r²SCAN+rVV10", "program": "dft", "settings": {"hybrid": "r2SCAN0"}, "run_in": "r²SCAN0", "as_run": ["The DFT code calculated the crystal as relaxed in r²SCAN+rVV10, with no atom moved, in r²SCAN0, which has 25% exact exchange at every range, with the rest of exchange and correlation from r²SCAN."], "in_general": "Bands and any moments are made self-consistent in the hybrid from the ground state's magnetic order, with atoms held and without spin–orbit coupling. The less a crystal screens, the more exact exchange it needs. In our tests against 125 nonmagnetic solids' measured gaps, HSE06 was mostly nearer where PBE0 gave under 5 eV, which averaged 0.5 too wide. PBE0 was nearer above. Beyond 6.5 eV both fell short. The DFT code gives the levels and the moments, and our own scripts find the band edges among them."}, "notes": ["The DFT code calculated the crystal as relaxed in r²SCAN+rVV10, with no atom moved, in r²SCAN0, which has 25% exact exchange at every range, with the rest of exchange and correlation from r²SCAN."], "structure": {"cell": {"a": 6.485, "b": 7.067, "c": 9.614, "alpha": 108.93, "beta": 90.89, "gamma": 116.15}, "sites": [["Nb", "2i", 0.1073, 0.2225, 0.2236], ["Br", "2i", 0.0763, 0.8139, 0.5621], ["Br", "2i", 0.1236, 0.6156, 0.8516], ["Br", "2i", 0.2479, 0.1873, 0.9547], ["Br", "2i", 0.3105, 0.0051, 0.2484], ["Br", "2i", 0.4559, 0.5861, 0.3348]], "relaxed_in": "r²SCAN+rVV10", "starting_structure": "a measured one from the Crystallography Open Database"}, "values": {"band_gap_by_r²SCAN0_in_eV": 3.3}, "notes_on_the_results": {"notes": ["Band gap (r²SCAN0): 3.30 eV, indirect, from a point near k = (0.14, −0.15, 0.04) to a point near k = (0.28, 0.19, −0.35). The least direct gap is 3.40 eV, at a point near k = (−0.19, 0.15, 0.01). r²SCAN+rVV10's own gap is 1.75 eV, and its least direct gap is 1.83 eV. Here k is in the reciprocal axes of the conventional cell."]}, "run_times": {"this_calculation": ["r²SCAN0 single point with band energies (12 atoms, 32 k-points, bands at 4 k-points): 23 s on 32 vCPUs (Intel Xeon)."]}}